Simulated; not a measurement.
{"formula": "Ba5Al5Bi", "space_group": "P-6m2", "property": "phonon-limited electrical resistivity", "method": {"name": "An attempt at harmonic phonons and their coupling to the electrons by linear response in r²SCAN, without spin–orbit coupling, and then at the Boltzmann equation, whose result our own script scales to the converged plasma energy", "program": "dft"}, "notes": ["The DFT code relaxed the crystal again in r²SCAN, where its volume is the same. Linear response gave its harmonic phonons and their coupling to the electrons, on a mesh that stands for a supercell 11 Å wide. The electrons' smearing of 0.4 eV, with which the phonons were calculated, can hide a weak charge-density wave. For the sums over the Fermi surface, the phonons and their coupling were interpolated onto a much denser mesh.", "Spin–orbit coupling is left out, which may matter with Bi."], "caution": "Some of these results are doubtful; see the notes after them.", "structure": {"cell": {"a": 6.074, "c": 11.286}, "sites": [["Ba", "1a", 0, 0, 0], ["Ba", "2h", "1/3", "2/3", 0.3259], ["Ba", "2i", "2/3", "1/3", 0.2174], ["Al", "2g", 0, 0, 0.3236], ["Al", "3k", 0.8225, 0.1775, 0.5], ["Bi", "1c", "1/3", "2/3", 0]], "relaxed_in": "r²SCAN", "starting_structure": "a calculated one, made by putting other elements into a structure from the Materials Project or the Crystallography Open Database and relaxing it with the learned potential PET-OMat"}, "values": {"resistivity_300K_microohm_cm": null}, "ground_state": {"method": "r²SCAN", "program": "dft", "energy_above_hull_meV_per_atom": 0, "magnetic_order": "none"}, "notes_on_the_results": {"notes": ["No value is given. It is a semimetal or a poor metal, with a plasma energy of 0.8 eV in r²SCAN, whose few carriers depend too much on the functional and the mesh.", "The run's numbers follow all the same. They may be far off.", "By the Boltzmann equation, phonons give a perfect crystal 209 μΩ cm at 300 K, as the inverse of its mean conductivity. It is 190 in the plane of a and b, and 263 along c.", "Carriers, in r²SCAN: a plasma energy of 0.78 eV, 0.15 states per eV per atom at the Fermi level, and a root mean square speed of 0.22 × 10⁶ m/s. The plasma energy is a root mean square over directions. It is 0.808 in the plane of a and b, and 0.712 along c. The density of states is averaged over much less than 0.1 eV, and a mean over that range differs from it.", "Scattering: λ = 0.12, and λ_tr = 0.13 with each collision counted by how much it turns the current. Half of λ_tr comes from phonons under 10.5 meV. The lifetime, by Drude's formula, is 38.7 fs.", "In μΩ cm, the resistivity is 1207 λ_tr over the square of the plasma energy in eV, times 0.97 for how fully 300 K excites the phonons, and times 0.84 for the rest: the current favours the states that scatter least, and the bands change within kT of the Fermi level. With only the temperature and the phonons' excitation changed, as in Ziman's formula, it rises by 0.352% per K at 300 K, and falls to 40.1 μΩ cm at 77 K, where that formula errs high. Half of the resistivity at 77 K comes from phonons under 9.3 meV.", "The mean free path, weighted by the current, is 8.08 nm. A square wire 8 nm wide along a, the best of three directions at right angles, would have 341 μΩ cm, if its walls scatter every electron diffusely. Wires in other directions may differ: in our two tests on cubic metals, they gave up to 7% more in NiAl, and about twice as much in ReO₃.", "By Drude's formula, the resistivity is scaled from the plasma energy on the Fermi surface's mesh to the converged one. The mean free path isn't scaled, and its change with the mesh isn't given. With an eighth of the points on the mesh for the Fermi surface, the resistivity comes out 1% lower, and changes by up to 3% along single directions, and the wire's differs by under 1%. The density of states on the mesh for the Fermi surface is 5% below the converged one, so λ is probably about as much too low. The figure that is given for the states at the Fermi level is the converged one, and not the mesh's. The phonons' own mesh wasn't refined. At q = (0, 0, 0.5) and q = (0.5, 0, 0.5) in the reciprocal axes of the cell that is given, where a distortion would double the primitive cell, the phonons are merely interpolated, so an instability there could be missed.", "The remaining notes are on the crystal's structure and ground state.", "The ground state's bands, in r²SCAN, touch or overlap only slightly, and that functional can close a real gap."], "on_the_method": {"known_error": "In our tests it gave 0.35 to 1.6 times the measured resistivities of 37 compounds, and typically 0.85 times. Those runs had passed the checks that this one failed."}}, "run_times": {"this_property": ["r²SCAN single point, 2 runs (11 atoms): 11 s (32 k-points) and 26 s (320 k-points) on 4 vCPUs (Intel Xeon).", "r²SCAN relaxation (11 atoms, 144 k-points, 2 steps): 11 s on 16 vCPUs (Intel Xeon).", "r²SCAN DFPT electron–phonon coupling with its ground state, Boltzmann resistivity and Eliashberg equations (11 atoms, 108 k-points, 4-point q-mesh, 2,048-point fine k- and q-mesh): 1.8 h on 16 vCPUs (Intel Xeon).", "Together these used 30 vCPU-hours."]}}